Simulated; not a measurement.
{"formula": "Ca3Zn3Ga", "space_group": "C2/m", "property": "optical response and colour of a metal", "method": {"name": "r²SCAN", "program": "dft", "known_error": "In our tests on 21 metals, its reflectance near 633 nm missed the measured one by 4 percentage points in the median, but by 19 to 28 in copper, TiN and AuAl₂, and in an earlier test by 38 in VN."}, "notes": ["The spectrum is that of independent particles, without local fields or spin–orbit coupling. The free electrons' damping isn't calculated, but taken as 0.1 eV. The transitions between bands are smeared by 0.1 eV, and their lifetimes, which would smooth peaks and dips, are left out.", "A reflectance is a flat surface's at normal incidence, and the colour is that of its mirror reflection in daylight. They and ε are means over polarisations. The film is free-standing and has that mean ε, and the sunlight is AM1.5G. The sphere is far smaller than the wavelength, and a value for a range is a mean over photon energy.", "The lowest plasmon is taken as the first energy at which ε₁ rises through zero with an ε₂ under 2, or under 5 if that zero is sharp. The strongest peak of energy loss can lie far higher. Over 8 eV ε₁ often grazes zero, so the plasmon can be many eV wide, and another zero could have counted. Its energy hasn't been tested against measurement."], "structure": {"cell": {"a": 10.769, "b": 4.42, "c": 14.934, "beta": 109.83}, "sites": [["Ca", "4i", 0.0431, 0, 0.3903], ["Ca", "4i", 0.105, 0, 0.921], ["Ca", "4i", 0.2587, 0, 0.2339], ["Zn", "4i", 0.3674, 0, 0.4591], ["Zn", "4i", 0.4026, 0, 0.9213], ["Zn", "4i", 0.4428, 0, 0.7635], ["Ga", "4i", 0.2493, 0, 0.6052]], "relaxed_in": "r²SCAN", "starting_structure": "a calculated one from the Alexandria database"}, "values": {"unscreened_plasma_energy_of_free_electrons_eV": 3.61, "least_unscreened_plasma_energy_over_polarisations_eV": 2.3, "polarisation_of_plasmon_and_onset": "in the direction in which the crystal conducts best", "lowest_plasmon_eV": 11.2, "interband_onset_eV": null, "reflectance_percent": {"450 nm": 53, "550 nm": 60, "633 nm": 65, "650 nm": 66}, "permittivity_at_633_nm": {"ε1": -9.2, "ε2": 12}, "interband_ε2": {"0.5 eV": 89, "0.75 eV": 47, "1 eV": 31, "1.25 eV": 22, "1.5 eV": 19, "2 eV": 12, "3 eV": 6.5, "5 eV": 3.9}, "plasmonic_quality_−ε1/ε2_at_633_nm": 0.74, "colour_CIELAB": {"L*": 82, "a*": 2, "b*": 7, "C*": 8}, "sunlight_absorbed_by_an_opaque_piece_percent": 34, "daylight_through_a_10_nm_film_percent": 38, "width_of_hyperbolic_range_eV": 0.0, "absorption_of_a_small_sphere_in_water_um2_per_um3": {"400 to 700 nm": 29, "700 to 1350 nm": 5.3}, "mean_interband_ε2_from_800_to_2500_nm": 37}, "ground_state": {"method": "r²SCAN", "program": "dft", "energy_above_hull_meV_per_atom": 25, "magnetic_order": "none"}, "notes_on_the_results": {"notes": ["The free electrons' plasma energy is 3.61 eV (4.6 along b, 3.6 nearly perpendicular to the ab plane and 2.3 at 8° from a). The plasmon is given for light polarised in the direction in which the crystal conducts best. With the transitions between bands, the lowest plasmon lies at 11.20 eV, where that polarisation's ε₁ rises through zero and ε₂, with the free electrons' part, is 0.39.", "For light polarised in the direction in which the crystal conducts best, the ε₂ of the transitions between bands is already over 1 at 0.3 eV, the lowest energy that is looked at, so no onset is given. A clear window, in which it stays under 1 just above the plasmon, is looked for only where the plasmon lies under 5 eV.", "At 633 nm, by axis, ε is −12 + 10i at 47° from c, −9.1 + 16i at 28° from a and −7.1 + 11i along b. Depending on the polarisation, the reflectance runs from 61 to 72%, a contrast of 11 points.", "The absorption of a small sphere of it in water has no strong, clear peak between 0.5 and 5 eV, but rises to 104 μm² per μm³ by 5 eV. The sphere's plasmon needs ε₁ near −3.5 and a small ε₂.", "From 0.41 eV to 1.05 eV, ε₁ is negative for one polarisation and positive for another. But to count as hyperbolic it has to be larger in size than ε₂ in both, and no such range is 0.05 eV wide. Within that stretch it comes nearest at 0.72 eV, where ε is −48 + 40i along b and 13 + 45i at 7° from a."]}, "run_times": {"this_property": ["r²SCAN single point with independent-particle optics (14 atoms, 200 k-points, 100-point k-mesh for the optics, 205 bands, k·p interpolation between the k-points): 74 s on 16 vCPUs (AMD EPYC)."]}}